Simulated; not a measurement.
{"formula": "Ti5ZnBi2", "space_group": "I4/mcm", "property": "relaxed structure and formation energy", "method": {"name": "r²SCAN", "program": "dft", "known_error": "On compounds other than oxides and halides in our tests, it missed measured formation enthalpies by 0.06 eV per atom and volumes by 1.6% on average. Its competing phases and elements may have used any of our builds. Put on one zero, their energies agreed within 0.13 meV per atom in nine of ten, but about one magnetic run in fifty ended in another state."}, "notes": ["A learned potential took the relaxation's first steps, and DFT finished it. No distortion of lower symmetry was looked for, except any that an order of spins or orbitals brings, so the crystal may be unstable against one.", "The values with spin–orbit coupling rest on a further run, with no atom moved and the spins started along c. All the others leave it out. In our tests on four compounds of Pb, formation energies lay 0.12 eV per atom below measured enthalpies on average without the coupling, and 0.03 below with it.", "The hull is built from a list of measured and predicted phases of these elements, in the same method. Most of those were relaxed by a learned potential and then loosely by DFT, which in a few left the potential's cell as it was.", "In our tests the cohesive energies of 22 transition metals missed by 0.4 eV per atom on average, and a compound carries its elements' errors in proportion.", "Without spin–orbit coupling, which lowers free atoms of Tl, Pb, Bi and Po, the cohesive energy is too high.", "The states at the Fermi level are averaged over about 0.1 eV.", "A label such as Ti1 counts that element's sites, in the structure's order.", "The formation energy is relative to ω-Ti (lower in r²SCAN than its usual form), hcp Zn and rhombohedral Bi.", "Our list of phases has no other structure of this formula, so none was compared."], "caution": "Some of these results are doubtful; see the notes after them.", "values": {"formation_energy_eV_per_atom": -0.24, "energy_above_hull_meV_per_atom": 12, "cohesive_energy_eV_per_atom": 3.92, "band_gap_eV": 0.0, "states_at_fermi_level_per_eV_per_atom": 0.63, "unenhanced_sommerfeld_coefficient_mJ_per_K2_per_mol_of_atoms": 1.49, "density_g_per_cm3": 8.07, "volume_Å3_per_atom": 18.58, "magnetic_order": "antiferromagnetic", "kind_of_order_is_decided_in_this_method": true, "net_moment_μB_per_formula_unit": 0.0, "formation_energy_with_spin_orbit_eV_per_atom": -0.212, "band_gap_with_spin_orbit_eV": 0.0, "states_at_fermi_level_with_spin_orbit_per_eV_per_atom": 0.64, "dimensions_of_bonding": 3, "is_polar": false, "nearest_neighbours_Å": {"Ti–Ti": 2.62, "Zn–Zn": 2.62, "Ti–Zn": 2.73, "Ti–Bi": 2.8}, "neighbours": {"Ti1": "10 Ti (2 at 2.62 and 8 at 3.42 Å) and 4 Bi at 2.80 Å", "Ti2": "2 Zn at 2.73 Å, 4 Bi (1 at 2.84, 1 at 2.85 and 2 at 3.09 Å) and 9 Ti at 3.05 to 3.42 Å", "Zn": "2 Zn at 2.62 Å and 8 Ti at 2.73 Å", "Bi": "10 Ti at 2.80 to 3.09 Å"}, "shortest_distances_of_other_pairs_Å": {"Bi–Bi": 3.68}, "lowest_mixture_of_other_formulas": [{"formula": "Ti2Bi", "space_group": "I4/mmm", "share_of_atoms": 0.75, "formation_energy_eV_per_atom": -0.248, "structure_is_from": "the Materials Project"}, {"formula": "TiZn", "space_group": "P4/mmm", "share_of_atoms": 0.25, "formation_energy_eV_per_atom": -0.263, "structure_is_by_analogy": true}], "energy_above_that_mixture_meV_per_atom": 12}, "structure": {"cell": {"a": 10.652, "c": 5.24}, "sites": [["Ti", "4b", 0, 0.5, 0.25], ["Ti", "16k", 0.0734, 0.2127, 0], ["Zn", "4a", 0, 0, 0.25], ["Bi", "8h", 0.1643, 0.6643, 0]], "relaxed_in": "r²SCAN", "before_relaxation": {"source": "a guess, made by putting other elements into another crystal's structure, and relaxing or resizing it with learned potentials", "space_group": "I4/mcm", "cell": {"a": 10.689, "c": 5.176}, "sites": [["Ti", "4b", 0, 0.5, 0.25], ["Ti", "16k", 0.0716, 0.2113, 0], ["Zn", "4a", 0, 0, 0.25], ["Bi", "8h", 0.1659, 0.6659, 0]]}}, "notes_on_the_results": {"notes": ["The relaxed crystal is itself among the listed phases, one built by analogy with a form of Ti₅ZnSb₂.", "Only some starts reach its moments, and DFT often gives such a metal moments that the real one lacks, so this one's may not be real."]}, "run_times": {"relaxation_and_ground_state": ["The learned potential PET-MAD, first guess at the structure, which DFT may not use (16 atoms): 9 s on 4 vCPUs (Intel Xeon).", "r²SCAN single point (16 atoms, 45 k-points, spin-polarised): 5.6 min on 4 vCPUs (AMD EPYC).", "r²SCAN relaxation, 6 runs (spin-polarised): from 23 s (16 atoms, 160 k-points, 5 steps) to 51 s (32 atoms, 72 k-points, 5 steps) on 16 vCPUs (AMD EPYC), summing to 3.3 min.", "r²SCAN single point, 35 runs (spin-polarised): from 12 s to 97 s (both of those: 16 atoms, 160 k-points, light settings) on 16 vCPUs, summing to 24 min.", "r²SCAN single point, 3 runs (16 atoms): from 15 s (160 k-points, light settings) to 27 s (320 k-points) on 4 vCPUs (AMD EPYC), summing to 60 s.", "r²SCAN single point with band energies (32 atoms, 160 k-points, bands at 66 k-points, spin-polarised): 1.8 min on 16 vCPUs (AMD EPYC).", "r²SCAN single point with density of states (32 atoms, 32 k-points, 256-point k-mesh for the density of states, spin-polarised): 45 s on 16 vCPUs (AMD EPYC).", "r²SCAN+SOC single point with density of states (32 atoms, 32 k-points, 256-point k-mesh for the density of states): 2.5 min on 16 vCPUs (AMD EPYC).", "Together these used 9.0 vCPU-hours."]}}